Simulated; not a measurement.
{"formula": "Nb2SeS3", "space_group": "R-3m", "property": "one free layer's structure and bands, and the energy to peel it off the crystal", "method": {"name": "r²SCAN+rVV10", "program": "dft", "known_error": "In our tests its exfoliation energies lay within the wide scatter of measurements for three crystals and 35% under the one measurement for a fourth, and of gapless layers only graphene has been compared, whose work function it put 0.3 eV too low."}, "notes": ["The layer's values leave out spin–orbit coupling.", "The shortest contact between the crystal's layers is Se–S.", "The layer was relaxed with about 14 Å of vacuum between its images, keeping its symmetry, and wasn't tested for distortions or unstable vibrations. Its cell is converged to about 0.3% by its stress, with any steps made between relaxations in fixed cells.", "The space group and the ground state are the bulk crystal's, as are the sizes of the errors in the later notes, though their warnings about the method hold for the layer too."], "caution": "Some of these results are doubtful; see the notes after them.", "values": {"exfoliation_energy_meV_per_Å2": 22.0, "exfoliation_energy_meV_per_atom": 73, "exfoliation_energy_from_a_better_stacking_meV_per_Å2": 24.4, "layer_band_gap_eV": 0.0, "layer_states_at_fermi_level_per_eV_per_atom": 0.54, "layer_work_function_eV": 5.32, "layer_magnetic_order": "none", "layer_thickness_between_outermost_nuclei_Å": 3.42, "layer_strain_when_freed_percent": 0.2, "layer_spacing_in_the_crystal_Å": 6.21, "shortest_contact_between_layers_Å": 3.57}, "structure": {"free_layer": {"layer_group_in_its_standard_setting": "p-3m1", "cell": {"a": 6.804, "b": 6.804, "gamma": 120.0}, "columns": ["element", "x", "y", "height_Å"], "atoms": [["Nb", 0.0, 0.0, 0.0], ["Nb", 0.0, 0.5, 0.0], ["Nb", 0.5, 0.0, 0.0], ["Nb", 0.5, 0.5, 0.0], ["Se", 0.3333, 0.6667, -1.71], ["Se", 0.6667, 0.3333, 1.71], ["S", 0.3333, 0.1667, -1.507], ["S", 0.8333, 0.1667, -1.507], ["S", 0.8333, 0.6666, -1.507], ["S", 0.1667, 0.3333, 1.507], ["S", 0.1667, 0.8333, 1.507], ["S", 0.6666, 0.8333, 1.507]], "relaxed_in": "r²SCAN+rVV10"}, "bulk_crystal": {"cell": {"a": 6.792, "c": 18.623}, "sites": [["Nb", "3a", 0, 0, 0], ["Nb", "9e", 0.5, 0, 0], ["Se", "6c", 0, 0, 0.2415], ["S", "18h", 0.1667, 0.8333, 0.0812]], "relaxed_in": "r²SCAN+rVV10", "starting_structure": "a calculated one from the Alexandria database"}}, "ground_state": {"method": "r²SCAN+rVV10", "program": "dft", "energy_above_hull_meV_per_atom": 60, "magnetic_order": "none"}, "notes_on_the_results": {"notes": ["By an estimate from runs of rigid layers, the crystal would gain 2.4 meV/Å² by sliding its layers to another stacking."]}, "run_times": {"this_property": ["r²SCAN+rVV10 single point, 10 runs (12 atoms): from 6 s to 53 s (both of those: 704 k-points) on 16 vCPUs, summing to 4.2 min.", "r²SCAN+rVV10 single point, 2 runs (12 atoms, 64 k-points, cell with vacuum): 22 to 25 s each on 4 vCPUs (Intel Xeon).", "r²SCAN+rVV10 relaxation in a fixed cell, 3 runs (12 atoms, 64 k-points, cell with vacuum, 4 steps): 8 to 14 s each on 16 vCPUs, summing to 32 s.", "r²SCAN+rVV10 single point with band energies (12 atoms, 64 k-points, bands at 57 k-points, cell with vacuum): 14 s on 16 vCPUs (Intel Xeon).", "Together these used 83 vCPU-minutes."]}}